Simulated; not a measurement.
{"property": "adsorption energy beyond DFT", "adsorbate": "MoF6", "adsorbate_name": "molybdenum hexafluoride", "adsorbate_formula": "F6Mo", "surface": "bare monoclinic HfO₂(-111)", "series": ["Adsorption of compounds of Mo on bare monoclinic HfO₂(-111), changing the ligands", "Adsorption of the compounds MF6 on bare monoclinic HfO₂(-111), changing the central atom M", "Adsorption of MoF6 on bare oxides, changing the oxide", "Adsorption of MoF6 on monoclinic HfO₂(-111), changing how the surface is ended"], "definition": "The energy of the slab with one adsorbate, less those of the relaxed clean slab and the free adsorbate, so that a negative one means binding. It has no zero-point, thermal or spin–orbit term.", "slab": "The slab was cut from the bulk crystal, with 3 trilayers, of which the lowest is held. Its back is bare and relaxed. Its cell has 72 O and 36 Hf, and one adsorbate on one side, which is 0.76 per nm².", "structures": "A value beyond DFT is from single points on r²SCAN+rVV10's lattice and structures, and not at its own minimum. The structure with the adsorbate is the lowest found in which it stays whole, from poses that learned potentials proposed. Its Mo is bonded to 1 O of the surface; 3 of its F are each bonded to 1 Hf of the surface.", "methods": {"RPA": "Exact exchange and the RPA's correlation on PBEsol's orbitals, with PAW, cutoffs of 570 eV for the orbitals and 200 eV for the response, and the DFT code's own corrections for that cutoff and for the mesh. It takes the whole slab, without spin, in a cell 22 Å high, with the Γ point, and the free adsorbate in a box. rSE adds renormalised single excitations.", "the functionals": "Plane-wave PAW DFT, with a dipole correction and Gaussian smearing of 0.01 eV, extrapolated to none. r²SCAN+rVV10 relaxed the slabs at a cutoff of 570 eV with the Γ point. rev-vdW-DF2, RPBE-D3, HSE06-D3 and ωB97M-V are self-consistent single points on those structures, at 510 eV (570 for ωB97M-V). D3 is the dftd3 library's, with zero damping for RPBE and Becke–Johnson damping for HSE06. The free adsorbate is in a box, at Γ. The DFT code's cutoffs are the middle of a smooth edge, and its single points have its search for lower electronic states. The slab's runs have no spin, and that with the adsorbate was tested for a magnetic state."}, "known_errors": {"beyond DFT": "This sort of face and adsorbate is unchecked against measurements. Against 13 measured energies of small molecules on bare TiO₂, RPA+rSE erred by 0.23 eV (29%) on average, nearly all by binding too strongly, which missed our marks; RPA erred by 0.06 eV (8%) on average, which met our marks; r²SCAN+rVV10 erred by 0.14 eV (18%) in the same cases. rSE can overshoot in bonds to a metal with an empty d shell. In 76 adsorptions on covalent faces, mostly weak ones (with a median of 0.4 eV), correcting a cluster to CCSD(T) moved RPA+rSE by 0.03 eV (6%) on average, and the RPA alone lay 0.09 eV (17%) from the result. In tests of convergence alone, a finer mesh or a higher response cutoff moved the RPA by 0.01 eV (1%) on average.", "the functionals": "Against 25 measured energies of small molecules on bare MgO, TiO₂ and ZnO, r²SCAN+rVV10 passed our check. It missed them by 0.12 eV on average (20% of their mean), always binding too strongly, and changes between like cases by 0.08 eV (23%). The other methods' errors in the energies were 9% in rev-vdW-DF2, 17% in RPBE-D3, 24% in HSE06-D3 and 19% in ωB97M-V. None of those adsorbates had F or Mo, so this case counts as unchecked. In 76 adsorptions of molecules on silicon and, less often, its oxide and nitride, mostly weak ones, the mean differences from our values corrected to CCSD(T) were 8% (0.05 eV) for r²SCAN+rVV10, 10% for rev-vdW-DF2, 12% for ωB97M-V, 15% for RPBE-D3 and 17% for HSE06-D3. In 70 random cases, two searches that were at least as thorough as this one differed by over 0.05 eV in five (by up to 1.2 eV, or about 50%), and in a sixth only one of them found a minimum with the molecule whole. So a lower structure is missed in a few per cent or more. In 25 cases, 1.3 to 2 times the area moved the energy by 0.02 eV on average (1%), and 0.19 at most. In 27 cases on nine crystalline faces, a slab half as thick again moved it by 0.01 eV on average (1%) and 0.08 at most, but on rutile TiO₂(110) the thickness moved it by up to 0.3 eV (12%)."}, "notes": ["In r²SCAN+rVV10 the search also met a lower product of a reaction, so the whole adsorbate is at best metastable."], "adsorption_energy_eV": {"RPA+rSE": -2.37, "RPA": -2.5, "r²SCAN+rVV10": -2.81, "rev-vdW-DF2": -2.1, "RPBE-D3": -1.64, "HSE06-D3": -2.67, "ωB97M-V": -2.73}, "agreement": "All the methods agree on the sign.", "parts_of_RPA+rSE_eV": {"without_correlation": -1.59, "RPA_correlation": -0.91, "single_excitations": 0.13}, "structure": {"about": "In Å, from the slab's nearest atom, with z along the outward normal.", "cell_ang": [[11.87, 0.0, 0.0], [-4.945, 11.033, 0.0], [0.0, 0.0, 30.0]], "adsorbate": ["Mo -0.18 -0.03 1.83", "F 0.23 1.90 1.44", "F -1.39 -1.33 2.21", "F 1.36 0.11 2.78", "F 0.79 -1.73 1.43", "F -0.93 0.82 3.28", "F -1.99 0.75 1.07"], "nearest_atoms_of_the_slab": ["O 0.00 0.00 0.00", "Hf -2.11 0.60 -1.03", "Hf 1.15 2.22 -0.51", "Hf 0.53 -2.08 -0.77", "O -0.04 4.05 -0.17", "O 2.63 1.20 0.32", "O -4.01 0.05 -0.78", "O -0.73 -3.56 -0.14", "O 2.50 -1.35 -0.83", "O -3.20 2.39 -0.96", "O 1.73 -3.73 -0.64", "O -3.67 -2.44 0.32", "O -0.75 2.06 -1.68", "O -1.50 -1.38 -1.51", "O 2.39 3.78 -0.61"]}, "run_times": ["the RPA on PBEsol's orbitals, in the DFT code, 2 runs (108 to 115 atoms): 68 to 72 s each on one H200.", "the RPA on PBEsol's orbitals, for the free adsorbate, in the DFT code (7 atoms): 25 s on one H100."]}